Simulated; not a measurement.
{"formula": "MgScGaS4", "space_group": "Imma", "property": "spin–orbit splittings at the band edges", "method": {"name": "r²SCAN with spin–orbit coupling", "program": "dft", "known_error": "In our tests on 11 semiconductors with no atom heavier than tellurium, r²SCAN's split-off energies were typically 5% under the measured ones (in Carrier and Wei, arXiv:cond-mat/0403409), while its gaps are usually too narrow, and its spin splittings have had only one test against measurement (Sakano et al., arXiv:1205.3005)."}, "notes": ["The bands, and so the gap, were made self-consistent with spin–orbit coupling, with no atom moved.", "The crystal has an inversion, which with time reversal keeps every level twofold, so no band's spins are split."], "caution": "The crystal's structure or ground state is in some doubt; see the notes after the results.", "values": {"r²SCAN_gap_without_the_coupling_eV": 0.8, "r²SCAN_gap_with_the_coupling_eV": 0.78, "valence_top_at": "Γ", "conduction_bottom_at": "Γ", "valence_split_off_energy_eV": 0.088, "valence_spin_splitting_meV": 0, "valence_spin_splitting_coefficient_α_eV_Å": 0, "conduction_spin_splitting_meV": 0, "conduction_spin_splitting_coefficient_α_eV_Å": 0}, "structure": {"cell": {"a": 7.339, "b": 7.366, "c": 10.43}, "sites": [["Mg", "4c", 0.25, 0.25, 0.25], ["Sc", "4a", 0, 0, 0], ["Ga", "4e", 0, 0.25, 0.6327], ["S", "8h", 0, 0.008, 0.2456], ["S", "8i", 0.2459, 0.25, 0.0011]], "relaxed_in": "r²SCAN", "starting_structure": "a calculated one from the Alexandria database"}, "ground_state": {"method": "r²SCAN", "program": "dft", "energy_above_hull_meV_per_atom": 37, "magnetic_order": "none"}, "notes_on_the_results": {"notes": ["Without the coupling, the valence edge at Γ has three levels within 23 meV. With it, the second pair of levels there lies 15 meV lower than the first, and the third 97 meV lower. That fits one threefold level which the crystal field has split, with a split-off energy of 88 meV, though the levels' orbitals weren't examined.", "Without the coupling, the conduction edge isn't a threefold level that lies clear of the other bands, so it gets no split-off energy.", "The remaining notes are on the crystal's structure and ground state.", "The crystal lies 37 meV per atom above another structure of this formula, one from OQMD in space group Pnma.", "At its size, the gap in r²SCAN is typically 20 to 40% too narrow, by our tests, and can be under half the real one."]}, "run_times": {"this_property": ["r²SCAN+SOC single point with band energies (14 atoms, 72 k-points, with a search for the band edges over many further k-points): 16 s on 16 vCPUs (AMD EPYC)."]}}